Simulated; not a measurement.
{"formula": "ScAgIn", "space_group": "P6_3/mmc", "property": "orbital make-up of the electronic states", "method": {"name": "r²SCAN, with Löwdin's projections of the states", "program": "our DFT code", "known_error": "In our tests on 61 crystals, our DFT code and VASP agreed within 0.05 eV on a centre and 1 point on a share nine times in ten, but another choice of orbitals often changes a share by 10 to 60% of itself, and typically moves a centre by 0.1 eV, or by 0.3 for an early metal's d and 0.7 for a metal's p."}, "notes": ["Our DFT code projects the states on free atoms' orbitals, made orthogonal by Löwdin's method, and our own script averages over energy, so counts and shares are approximate.", "A shell's centre is the mean energy of the middle 80% of its filled states, over all its element's atoms, and its marks are the means around their 10% and 90% points. Its count includes its share of the bonds, so a formally empty shell has one too.", "Energies are from the Fermi level, and states are counted down to −12 eV, or −17 for Sc 3d, In 5s and In 5p. A shell may have gaps between its marks, so its centre is a mean and needn't be a level. Weight in a distant band can pull a mark far out, and the centre too.", "Densities of states are of both spins, and are converged to about 5%, except beside narrow peaks and in dips. Those at the Fermi level are averaged over about 0.1 eV, so beside a steep edge they take in its tail.", "The rest of the states lies in shells that aren't named, such as most elements' outer s, or in no orbital, as between the atoms. Most metals' empty p shells aren't projected on, so their neighbours' counts and shares take in part of that weight.", "The d shell of Sc is wide enough to take in part of the neighbours' states, so its weight in the filled states and at the Fermi level can be too high.", "These states are calculated without spin–orbit coupling, which would split In 5p."], "caution": "The crystal's structure or ground state is in some doubt; see the notes after the results.", "structure": {"cell": {"a": 4.742, "c": 6.37}, "sites": [["Sc", "2a", 0, 0, 0], ["Ag", "2c", "1/3", "2/3", 0.25], ["In", "2d", "1/3", "2/3", 0.75]], "relaxed_in": "r²SCAN", "starting_structure": "a calculated one, made by putting other elements into a structure from the Materials Project or the Crystallography Open Database and relaxing it with the learned potential PET-OMat"}, "values": {"filled_shells": {"Sc 3d": {"electrons_per_atom": 1.8, "centre_eV": -1.57, "lower_mark_eV": -5.3, "upper_mark_eV": -0.2}, "Ag 4d": {"electrons_per_atom": 9.7, "centre_eV": -5.31, "lower_mark_eV": -5.9, "upper_mark_eV": -4.6}, "In 5s": {"electrons_per_atom": 1.3, "centre_eV": -5.99, "lower_mark_eV": -7.8, "upper_mark_eV": -2.3}, "In 5p": {"electrons_per_atom": 2.7, "centre_eV": -2.45, "lower_mark_eV": -5.7, "upper_mark_eV": -0.5}}, "states_at_the_fermi_level_per_eV_per_atom": 0.6, "mean_states_per_eV_per_atom_in_ranges_from_the_fermi_level": {"−1.5 to 0 eV": 0.58, "−0.3 to 0 eV": 0.57, "0 to 0.3 eV": 0.6, "0 to 1.5 eV": 0.64}, "shares_at_the_fermi_level_percent": {"Sc 3d": 63, "In 5p": 25, "Ag 4d": 4, "In 5s": 1, "the rest": 7}, "states_at_the_fermi_level_per_eV_per_atom_of_its_element": {"Sc 3d": 1.13, "Ag 4d": 0.08, "In 5s": 0.016, "In 5p": 0.45}}, "ground_state": {"method": "r²SCAN", "program": "our DFT code", "energy_above_hull_meV_per_atom": 24, "magnetic_order": "ferromagnetic"}, "notes_on_the_results": {"notes": ["Within 1.5 eV of the Fermi level the density of states, per eV and atom and averaged over about 0.1 eV, is highest (1.16) at the upper end of that range. Within 1.5 eV of the Fermi level it is lowest (0.44) at the lower end of that range.", "The remaining notes are on the crystal's structure and ground state.", "Another structure of this formula, one from OQMD in space group P-62m, lies 15 meV per atom below the crystal.", "DFT often gives a metal weak moments that the real one lacks, so this one's may not be real."]}, "run_times": {"this_property": ["Our DFT code, r²SCAN single point with density of states (6 atoms, 486 k-points, 2,816-point k-mesh for the density of states, spin-polarised): 18 s on 16 vCPUs (AMD EPYC)."]}}